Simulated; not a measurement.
{"formula": "MnOF", "space_group": "R-3m", "property": "relaxed structure and formation energy", "method": {"name": "r²SCAN+U (U = 1.7 eV on Mn)", "program": "dft", "known_error": "On oxides and halides with a U in our tests, it missed measured formation enthalpies by 0.03 eV per atom and volumes by 1% on average. Its competing phases and elements may have used any of our builds. Put on one zero, their energies agreed within 0.13 meV per atom in nine of ten, but about one magnetic run in fifty ended in another state."}, "notes": ["The hull is built from a list of measured and predicted phases of these elements, in the same method. Most of those were relaxed by a learned potential and then loosely by DFT, which in a few left the potential's cell as it was.", "The energies of the metals with a U, and of O₂, F₂ and Cl₂, each have a shift that is fitted to measured formation enthalpies.", "In our tests on fluorides of Cr and Co, the method favoured the metal's higher valence by about 0.2 eV per metal atom, which bears on the energy above the hull.", "The formation energy is relative to Mn's fitted energy, O₂'s fitted energy and F₂'s fitted energy.", "In our tests on oxides, the gap in r²SCAN with a U missed measured ones by 0.5 eV on average, and was about as often too wide as too narrow.", "r²SCAN+U can choose the wrong magnetic order, or give one to a crystal that really has none."], "caution": "Some of these results are doubtful; see the notes after them.", "values": {"formation_energy_eV_per_atom": -2.159, "energy_above_hull_meV_per_atom": 235, "band_gap_eV": 0.95, "gap_is_direct": true, "least_direct_gap_eV": 0.95, "density_g_per_cm3": 4.91, "volume_Å3_per_atom": 10.15, "magnetic_order": "antiferromagnetic", "kind_of_order_is_decided_in_this_method": true, "net_moment_μB_per_formula_unit": 0.0, "dimensions_of_bonding": 3, "is_polar": false, "nearest_neighbours_Å": {"Mn–O": 1.83, "Mn–F": 1.96}, "neighbours": {"Mn": "4 O (1 at 1.83 and 3 at 2.17 Å) and 4 F (1 at 1.96 and 3 at 2.33 Å) [MnO₄F₄ cube]", "O": "4 Mn (1 at 1.83 and 3 at 2.17 Å)", "F": "4 Mn (1 at 1.96 and 3 at 2.33 Å)"}, "shortest_distances_of_other_pairs_Å": {"Mn–Mn": 3.1}, "lowest_mixture_of_other_formulas": [{"formula": "MnF2", "space_group": "P4_2/mnm", "share_of_atoms": 0.5, "formation_energy_eV_per_atom": -2.953, "structure_is_from": "the Materials Project"}, {"formula": "MnO2", "space_group": "P4_2/mnm", "share_of_atoms": 0.5, "formation_energy_eV_per_atom": -1.836, "structure_is_from": "the Materials Project"}], "energy_above_that_mixture_meV_per_atom": 235}, "structure": {"cell": {"a": 3.694, "c": 15.451}, "sites": [["Mn", "6c", 0, 0, 0.2397], ["O", "6c", 0, 0, 0.121], ["F", "6c", 0, 0, 0.3666]], "relaxed_in": "r²SCAN+U (U = 1.7 eV on Mn)", "before_relaxation": {"source": "a calculated one from the Open Quantum Materials Database", "space_group": "R-3m", "cell": {"a": 3.297, "c": 15.799}, "sites": [["Mn", "6c", 0, 0, 0.2417], ["O", "6c", 0, 0, 0.1232], ["F", "6c", 0, 0, 0.3683]]}}, "notes_on_the_results": {"notes": ["DFT reaches this structure both by itself and after a learned potential has taken the relaxation's first steps. No distortion of lower symmetry was looked for, except any that an order of spins or orbitals brings, so the crystal may be unstable against one.", "In a separate calculation of its elastic constants at 0 K, a strain lowered the structure's energy, so it came out mechanically unstable. These values are for it undistorted.", "Through its 4 O and 4 F, Mn shares edges with 12 Mn.", "Another structure of this formula, one from the Materials Project in space group Cmmm, lies 222 meV per atom below the crystal. That structure has a formation energy of −2.381 eV per atom and 11.2 Å³ per atom, and is listed with 6 atoms in its primitive cell. On its own mesh of k-points, that structure's gap is 1.3 eV in r²SCAN+U (a full calculation may find another magnetic order, and a gap that differs by about 1 eV).", "Occupations of the d shells' natural orbitals, out of 1 for each spin, with U = 1.7 eV on Mn: Mn, majority 1.00 × 2, 0.99 × 2, 0.49 and minority 0.21, 0.09 × 2, 0.07 × 2.", "The electrons with a U may settle in several states, and this is the lowest that a search found in this cell.", "The band gap is direct, at the zone-boundary point k = (0, 0, 1.5). Here k is in the reciprocal axes of the conventional cell."]}, "run_times": {"relaxation_and_ground_state": ["The learned potential PET-OMat, first guess at the structure, which DFT may not use (6 atoms): 12 s on 4 vCPUs (AMD EPYC).", "r²SCAN+U single point, 23 runs (spin-polarised): from 6 s (6 atoms, 392 k-points, light settings) to 27 s (6 atoms, 1,568 k-points) on 4 vCPUs, summing to 4.1 min.", "r²SCAN+U search for the lowest filling of the orbitals, 3 runs (6 atoms, 49 k-points, spin-polarised, light settings): 4 to 15 s each on 4 vCPUs, summing to 24 s.", "r²SCAN+U relaxation (6 atoms, 700 k-points, spin-polarised, 6 steps): 6 s on 16 vCPUs (AMD EPYC).", "r²SCAN+U relaxation, 3 runs (6 atoms, spin-polarised): from 11 s (256 k-points, 2 steps) to 19 s (320 k-points, 7 steps) on 4 vCPUs (AMD EPYC), summing to 45 s.", "r²SCAN+U single point with band energies, 2 runs (6 atoms, 700 k-points, spin-polarised): 18 s (bands at 4 k-points) and 40 s (bands at 214 k-points) on 4 vCPUs (Intel Xeon).", "Together these used 27 vCPU-minutes."]}}